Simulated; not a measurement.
{"series": "Capture at the levels of Mn_Ga–H_i in wurtzite GaN", "what_changes": "the charge", "about": "These values are gathered from the members' own records, and the series may have further members that aren't given here. A pair of members is compared in the methods that have both. The methods disagree on it if two put it in opposite orders, each by more than any stated margin, and it's otherwise too close to tell if one is within that margin. Signs are counted likewise. A percentage is null where the mean size is within the margin. Agreement between methods doesn't show that they're right.", "quantities": [{"quantity": "the level above the valence band, in eV", "methods_and_checks": ["DFT, in supercells of 120 to 224 sites, with the screened hybrid HSE06, r²SCAN with 1/ε∞ of exact exchange (DD-r²SCAN), the middle-range hybrid HISS and plain r²SCAN. Each has its own band edges and its own curves, along the line between the two charges' minima. A small v is a vacancy. HSE06's levels passed their lab check, missing 55 measured ones, mostly in Si, Ge and GaN, by 0.13 eV on average (10% of the gap), while HISS's and r²SCAN's failed it. HSE06's differences within a host missed by 0.14 eV, nearly their own mean size, its only three in oxides were about 0.4 eV too shallow, and no gate oxide or silicon nitride was checked."], "members": [{"member": "(+2/+1)", "note": "Its own record has further notes.", "HSE06": 0.25, "DD-r²SCAN": 0.36}, {"member": "(+1/0)", "HSE06": 1.1, "DD-r²SCAN": 1.24, "HISS": 1.15, "r²SCAN": 0.93}]}, {"quantity": "the mean of the two charges' relaxation energies, in eV", "methods_and_checks": ["DFT, in supercells of 120 to 224 sites, with the screened hybrid HSE06, r²SCAN with 1/ε∞ of exact exchange (DD-r²SCAN), the middle-range hybrid HISS and plain r²SCAN. Each has its own band edges and its own curves, along the line between the two charges' minima. A small v is a vacancy. These missed their lab check: 20 in HSE06, mostly in GaN, were too large by 0.17 eV on average (53% of their mean), as an offset and not a factor, though changes within a host were good to 28%."], "members": [{"member": "(+2/+1)", "note": "Its own record has further notes. r²SCAN's rests on an extended curve.", "HSE06": 0.7, "DD-r²SCAN": 0.66, "HISS": 0.75, "r²SCAN": 0.59}, {"member": "(+1/0)", "HSE06": 0.73, "DD-r²SCAN": 0.72, "HISS": 0.8, "r²SCAN": 0.63}], "agreement": {"margin": 0.03, "all methods": {"on_each_member's_sign": {"disagree": 0}, "on_each_pair's_order": {"agree": 0, "disagree": 0}}, "DD-r²SCAN against HSE06": {"on_each_member's_sign": {"disagree": 0}, "on_each_pair's_order": {"agree": 0, "disagree": 0}, "mean_difference": -0.025, "mean_absolute_difference_as_percent_of_the_mean_size": 3.5, "mean_absolute_difference_in_changes_between_members_as_percent_of_their_mean_size": 100.0}, "HISS against HSE06": {"on_each_member's_sign": {"disagree": 0}, "on_each_pair's_order": {"agree": 0, "disagree": 0}, "mean_difference": 0.06, "mean_absolute_difference_as_percent_of_the_mean_size": 8.4, "mean_absolute_difference_in_changes_between_members_as_percent_of_their_mean_size": 66.7}, "r²SCAN against HSE06": {"on_each_member's_sign": {"disagree": 0}, "on_each_pair's_order": {"agree": 0, "disagree": 0}, "mean_difference": -0.105, "mean_absolute_difference_as_percent_of_the_mean_size": 14.7, "mean_absolute_difference_in_changes_between_members_as_percent_of_their_mean_size": 33.3}}}, {"quantity": "the classical barrier to capturing an electron, in eV, where the level is in the gap and the curves give one under 2.5", "methods_and_checks": ["DFT, in supercells of 120 to 224 sites, with the screened hybrid HSE06, r²SCAN with 1/ε∞ of exact exchange (DD-r²SCAN), the middle-range hybrid HISS and plain r²SCAN. Each has its own band edges and its own curves, along the line between the two charges' minima. A small v is a vacancy. These missed their lab check: half of 16 in HSE06 were 0.12 to 2.3 eV where the measured activation energy is under 0.09, so a high one doesn't show that the real capture is slow."], "members": [{"member": "(+2/+1)", "note": "Its own record has further notes. HSE06's, DD-r²SCAN's and r²SCAN's rest on an extended curve."}, {"member": "(+1/0)"}]}, {"quantity": "the classical barrier to capturing a hole, in eV, where the level is in the gap and the curves give one under 2.5", "methods_and_checks": ["DFT, in supercells of 120 to 224 sites, with the screened hybrid HSE06, r²SCAN with 1/ε∞ of exact exchange (DD-r²SCAN), the middle-range hybrid HISS and plain r²SCAN. Each has its own band edges and its own curves, along the line between the two charges' minima. A small v is a vacancy. These missed their lab check: half of 16 in HSE06 were 0.12 to 2.3 eV where the measured activation energy is under 0.09, so a high one doesn't show that the real capture is slow."], "members": [{"member": "(+2/+1)", "note": "Its own record has further notes.", "HSE06": 0.07, "DD-r²SCAN": 0.03, "HISS": 0.08, "r²SCAN": 0.08}, {"member": "(+1/0)", "note": "HSE06's, DD-r²SCAN's, HISS's and r²SCAN's rest on an extended curve.", "HSE06": 0.07, "HISS": 0.07, "r²SCAN": 0.06}]}]}